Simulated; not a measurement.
{"formula": "CsCaIBr2", "space_group": "I4/mcm", "property": "relaxed structure and formation energy", "method": {"name": "r²SCAN+rVV10", "program": "dft", "known_error": "On compounds with a large volume per atom in our tests, it missed measured formation enthalpies by 0.06 eV per atom and volumes by 1.7% on average. Its competing phases and elements may have used any of our builds. Put on one zero, their energies agreed within 0.13 meV per atom in nine of ten, but about one magnetic run in fifty ended in another state."}, "notes": ["A learned potential took the relaxation's first steps, and DFT finished it. No distortion of lower symmetry was looked for, except any that an order of spins or orbitals brings, so the crystal may be unstable against one.", "The values with spin–orbit coupling rest on a further run, with no atom moved. All the others leave it out.", "The hull is built from a list of measured and predicted phases of these elements, in the same method. Most of those were relaxed by a learned potential and then loosely by DFT, which in a few left the potential's cell as it was.", "The formation energy is relative to bcc Cs, fcc Ca, solid I₂ and solid Br₂.", "Our list of phases has no other structure of this formula, so none was compared.", "The gap of a halide in r²SCAN+rVV10 is typically 25 to 35% too narrow, by our tests.", "With spin–orbit coupling a gap in r²SCAN+rVV10 is usually too narrow, so it needn't be nearer the real one than the gap without."], "values": {"formation_energy_eV_per_atom": -2.119, "energy_above_hull_meV_per_atom": 4, "cohesive_energy_eV_per_atom": 3.6, "band_gap_eV": 4.98, "gap_is_direct": true, "least_direct_gap_eV": 4.98, "density_g_per_cm3": 3.98, "volume_Å3_per_atom": 38.35, "magnetic_order": "none", "formation_energy_with_spin_orbit_eV_per_atom": -2.111, "band_gap_with_spin_orbit_eV": 4.76, "least_direct_gap_with_spin_orbit_eV": 4.76, "dimensions_of_bonding": 3, "is_polar": false, "nearest_neighbours_Å": {"Ca–Br": 2.86, "Ca–I": 3.11, "Cs–Br": 3.75}, "neighbours": {"Cs": "4 Br at 3.75 Å and 4 I at 3.93 Å", "Ca": "4 Br at 2.86 Å and 2 I at 3.11 Å [CaBr₄I₂ octahedron]", "I": "2 Ca at 3.11 Å (180° apart) and 4 Cs at 3.93 Å", "Br": "2 Ca at 2.86 Å (153° apart) and 2 Cs at 3.75 Å"}, "lowest_mixture_of_other_formulas": [{"formula": "CsCaBr3", "space_group": "I4/mcm", "share_of_atoms": 0.667, "formation_energy_eV_per_atom": -2.256, "structure_is_by_analogy": true}, {"formula": "CsCaI3", "space_group": "Pnma", "share_of_atoms": 0.333, "formation_energy_eV_per_atom": -1.859, "structure_is_from": "the Materials Project"}], "energy_above_that_mixture_meV_per_atom": 4}, "structure": {"cell": {"a": 7.855, "c": 12.43}, "sites": [["Cs", "4b", 0, 0.5, 0.25], ["Ca", "4c", 0, 0, 0], ["I", "4a", 0, 0, 0.25], ["Br", "8h", 0.1889, 0.6889, 0]], "relaxed_in": "r²SCAN+rVV10", "before_relaxation": {"source": "a calculated one, made by putting other elements into a structure from the Materials Project or the Crystallography Open Database and relaxing it with the learned potential PET-OMat", "space_group": "I4/mcm", "cell": {"a": 8.03, "c": 12.694}, "sites": [["Cs", "4b", 0, 0.5, 0.25], ["Ca", "4c", 0, 0, 0], ["I", "4a", 0, 0, 0.25], ["Br", "8h", 0.193, 0.693, 0]]}}, "notes_on_the_results": {"notes": ["Through its 2 I and 4 Br, Ca shares corners with 6 Ca (Ca–Br/I–Ca 153 to 180°). That count leaves out Cs.", "No moments survive from a start with parallel spins.", "The band gap is direct, at Γ."]}, "run_times": {"relaxation_and_ground_state": ["The learned potential PET-MAD, first guess at the structure, which DFT may not use (10 atoms): 13 s on 4 vCPUs (Intel Xeon).", "r²SCAN+rVV10 single point, 2 runs (10 atoms): 6 s (16 k-points) and 17 s (3×3×3 k-mesh, spin-polarised) on 4 vCPUs (Intel Xeon Platinum 8488C).", "r²SCAN+rVV10 relaxation, 2 runs (10 atoms): 10 s (3×3×3 k-mesh, 6 steps) and 21 s (5×5×5 k-mesh, 2 steps) on 4 vCPUs.", "r²SCAN+rVV10 single point with band energies, 2 runs (10 atoms, 3×3×3 k-mesh): 14 s (bands at 15 k-points) and 17 s (bands at 21 k-points) on 4 vCPUs (AMD EPYC).", "r²SCAN+rVV10+SOC single point with band energies (10 atoms, 16 k-points, bands at 8 k-points): 15 s on 4 vCPUs (Intel Xeon 6975P-C).", "r²SCAN+rVV10+SOC single point with band energies (10 atoms, 16 k-points, with a search for the band edges over many further k-points): 18 s on 16 vCPUs (AMD EPYC).", "Together these used 12 vCPU-minutes."]}}